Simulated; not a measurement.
{"series": "Core levels of the products of the adsorption of Hhfac on the metals, nitrides and oxides that meet in selective deposition", "what_changes": "the surface", "about": "These values are gathered from the members' own records, and the series may have further members that aren't given here. A pair of members is compared in the methods that have both. The methods disagree on it if two put it in opposite orders, each by more than any stated margin, and it's otherwise too close to tell if one is within that margin. Signs are counted likewise. A percentage is null where the mean size is within the margin. Agreement between methods doesn't show that they're right.", "quantities": [{"quantity": "O 1s binding energy from the Fermi level, in eV", "methods_and_checks": ["Plane-wave PAW DFT in VASP 6.6.1, as the difference of total energies with and without a core hole, corrected on a surface for the hole's periodic images. Each functional takes the same structure, which r²SCAN+rVV10 in our DFT code relaxed, mostly from a learned potential's proposal. Each element's binding energies are tied to one measured line, so the functionals' agreement on their size shows little, and it's their changes between members that test them. The runs have a frozen core, and on our test molecules r²SCAN's 2p shifts of Al, Si, P and S were on average 6 to 7% larger than all-electron PySCF's, by up to 0.6 eV, and some metals' were off by as large a share or more. A small shift whose initial- and final-state parts nearly cancel can be off by a larger one. A member with unlike atoms of an element gives the sort that its note names. Unless the quantity names an element, that atom can be of another element from one member to the next, as the one that binds comes first. Outside metals each face has its own zero, its vacuum level, so a change of binding energy between faces includes that of their potentials, and spectra wouldn't show it as it stands. Members can differ in their site and coverage, and their own records have the known errors."], "members": [{"member": "Mo(110), with half a layer of O in threefold hollows (2×1)", "note": "1s of O in C5HF6O2, bonded to C, and to 3 Mo of the surface; its sort is unchecked against measurements", "r²SCAN": 532.08, "RPBE": 532.07, "PBEsol": 532.3}, {"member": "bare TiN(100)", "note": "1s of O in C5H2F5O2, bonded to C, and to Ti of the surface; its sort is unchecked against measurements", "r²SCAN": 532.05, "RPBE": 531.9, "PBEsol": 532.02}], "agreement": {"margin": 0.1, "all methods": {"on_each_member's_sign": {"agree": 2, "disagree": 0}, "on_each_pair's_order": {"agree": 0, "disagree": 0, "too_close_to_tell": 1}}, "RPBE against r²SCAN": {"on_each_member's_sign": {"agree": 2, "disagree": 0}, "on_each_pair's_order": {"agree": 0, "disagree": 0, "too_close_to_tell": 1}, "mean_difference": -0.08, "mean_absolute_difference_as_percent_of_the_mean_size": 0.0, "mean_absolute_difference_in_changes_between_members_as_percent_of_their_mean_size": null}, "PBEsol against r²SCAN": {"on_each_member's_sign": {"agree": 2, "disagree": 0}, "on_each_pair's_order": {"agree": 0, "disagree": 0, "too_close_to_tell": 1}, "mean_difference": 0.095, "mean_absolute_difference_as_percent_of_the_mean_size": 0.0, "mean_absolute_difference_in_changes_between_members_as_percent_of_their_mean_size": null}}}, {"quantity": "shift from free Hhfac's O bonded to C, in eV", "methods_and_checks": ["Plane-wave PAW DFT in VASP 6.6.1, as the difference of total energies with and without a core hole, corrected on a surface for the hole's periodic images. Each functional takes the same structure, which r²SCAN+rVV10 in our DFT code relaxed, mostly from a learned potential's proposal. Each element's binding energies are tied to one measured line, so the functionals' agreement on their size shows little, and it's their changes between members that test them. The runs have a frozen core, and on our test molecules r²SCAN's 2p shifts of Al, Si, P and S were on average 6 to 7% larger than all-electron PySCF's, by up to 0.6 eV, and some metals' were off by as large a share or more. A small shift whose initial- and final-state parts nearly cancel can be off by a larger one. A member with unlike atoms of an element gives the sort that its note names. Unless the quantity names an element, that atom can be of another element from one member to the next, as the one that binds comes first. Outside metals each face has its own zero, its vacuum level, so a change of binding energy between faces includes that of their potentials, and spectra wouldn't show it as it stands. Members can differ in their site and coverage, and their own records have the known errors."], "members": [{"member": "Mo(110), with half a layer of O in threefold hollows (2×1)", "note": "1s of O in C5HF6O2, bonded to C, and to 3 Mo of the surface; counted from free Hhfac's O bonded to C; its sort is unchecked against measurements", "PBEsol": -1.49}, {"member": "bare TiN(100)", "note": "1s of O in C5H2F5O2, bonded to C, and to Ti of the surface; counted from free Hhfac's O bonded to C; its sort is unchecked against measurements", "RPBE": -4.17, "PBEsol": -4.02}, {"member": "Si(100)-(2×1), with one H on each dimer atom", "note": "1s of O in C5H3F6O2, bonded to C, and to Si of the surface; counted from free Hhfac's O bonded to C; its sort is unchecked against measurements", "HSE06": -1.89, "PBEsol": -1.87}, {"member": "β-Si₃N₄(0001) with 6.0 NH₂ and 6.0 NH per nm²", "note": "1s of O in C5HF6O2 (which has no bond to the surface), bonded to C; counted from free Hhfac's O bonded to C; its sort is unchecked against measurements", "r²SCAN": -3.77, "HSE06": -3.87, "PBEsol": -3.76}, {"member": "hydroxylated α-Al₂O₃(0001), with 15.3 bridging OH per nm²", "note": "1s of O in C5HF6O2 (which has no bond to the surface), bonded to C; counted from free Hhfac's O bonded to C; its sort is unchecked against measurements", "r²SCAN": -3.07, "HSE06": -3.17, "PBEsol": -3.07}, {"member": "hydroxylated monoclinic HfO₂(-111), with 2.3 terminal OH and 2.3 bridging OH per nm²", "note": "1s of O in C5HF6O2, bonded to C, and to Hf of the surface; counted from free Hhfac's O bonded to C; its sort is unchecked against measurements", "r²SCAN": -1.68, "HSE06": -1.74}, {"member": "amorphous SiO₂ with 4.1 Si–CH₃ per nm²", "note": "1s of O in C5H2F6O2, bonded to C, and to Si of the surface; counted from free Hhfac's O bonded to C; its sort is unchecked against measurements", "HSE06": -1.15, "PBEsol": -1.17}, {"member": "α-cristobalite SiO₂(101) with 2.4 OSiMe₃ and 2.4 OH per nm²", "note": "1s of O in C5H2F6O2, bonded to C, and to Si of the surface; counted from free Hhfac's O bonded to C; its sort is unchecked against measurements", "HSE06": -1.57, "PBEsol": -1.56}]}, {"quantity": "F 1s binding energy from the Fermi level, in eV", "methods_and_checks": ["Plane-wave PAW DFT in VASP 6.6.1, as the difference of total energies with and without a core hole, corrected on a surface for the hole's periodic images. Each functional takes the same structure, which r²SCAN+rVV10 in our DFT code relaxed, mostly from a learned potential's proposal. Each element's binding energies are tied to one measured line, so the functionals' agreement on their size shows little, and it's their changes between members that test them. The runs have a frozen core, and on our test molecules r²SCAN's 2p shifts of Al, Si, P and S were on average 6 to 7% larger than all-electron PySCF's, by up to 0.6 eV, and some metals' were off by as large a share or more. A small shift whose initial- and final-state parts nearly cancel can be off by a larger one. A member with unlike atoms of an element gives the sort that its note names. Unless the quantity names an element, that atom can be of another element from one member to the next, as the one that binds comes first. Outside metals each face has its own zero, its vacuum level, so a change of binding energy between faces includes that of their potentials, and spectra wouldn't show it as it stands. Members can differ in their site and coverage, and their own records have the known errors."], "members": [{"member": "Mo(110), with half a layer of O in threefold hollows (2×1)", "note": "1s of F in C5HF6O2, bonded to C; its sort is unchecked against measurements", "r²SCAN": 686.95, "RPBE": 686.89, "PBEsol": 686.93}, {"member": "bare TiN(100)", "note": "1s of F, bonded to Ti of the surface; its sort is unchecked against measurements", "r²SCAN": 683.95, "RPBE": 683.83, "PBEsol": 683.88}], "agreement": {"margin": 0.1, "all methods": {"on_each_member's_sign": {"agree": 2, "disagree": 0}, "on_each_pair's_order": {"agree": 1, "disagree": 0}}, "RPBE against r²SCAN": {"on_each_member's_sign": {"agree": 2, "disagree": 0}, "on_each_pair's_order": {"agree": 1, "disagree": 0}, "mean_difference": -0.09, "mean_absolute_difference_as_percent_of_the_mean_size": 0.0, "mean_absolute_difference_in_changes_between_members_as_percent_of_their_mean_size": 2.0}, "PBEsol against r²SCAN": {"on_each_member's_sign": {"agree": 2, "disagree": 0}, "on_each_pair's_order": {"agree": 1, "disagree": 0}, "mean_difference": -0.045, "mean_absolute_difference_as_percent_of_the_mean_size": 0.0, "mean_absolute_difference_in_changes_between_members_as_percent_of_their_mean_size": 1.7}}}, {"quantity": "shift from free Hhfac's F bonded to C, in eV", "methods_and_checks": ["Plane-wave PAW DFT in VASP 6.6.1, as the difference of total energies with and without a core hole, corrected on a surface for the hole's periodic images. Each functional takes the same structure, which r²SCAN+rVV10 in our DFT code relaxed, mostly from a learned potential's proposal. Each element's binding energies are tied to one measured line, so the functionals' agreement on their size shows little, and it's their changes between members that test them. The runs have a frozen core, and on our test molecules r²SCAN's 2p shifts of Al, Si, P and S were on average 6 to 7% larger than all-electron PySCF's, by up to 0.6 eV, and some metals' were off by as large a share or more. A small shift whose initial- and final-state parts nearly cancel can be off by a larger one. A member with unlike atoms of an element gives the sort that its note names. Unless the quantity names an element, that atom can be of another element from one member to the next, as the one that binds comes first. Outside metals each face has its own zero, its vacuum level, so a change of binding energy between faces includes that of their potentials, and spectra wouldn't show it as it stands. Members can differ in their site and coverage, and their own records have the known errors."], "members": [{"member": "Mo(110), with half a layer of O in threefold hollows (2×1)", "note": "1s of F in C5HF6O2, bonded to C; counted from free Hhfac's F bonded to C (the mean of 6 such atoms, at 694.49 eV in r²SCAN, which lie from 694.41 to 694.63); its sort is unchecked against measurements", "r²SCAN": -2.45, "RPBE": -2.46, "PBEsol": -2.37}, {"member": "bare TiN(100)", "note": "1s of F, bonded to Ti of the surface; counted from free Hhfac's F bonded to C (the mean of 3 such atoms, at 694.56 eV in r²SCAN, which lie from 694.52 to 694.63); its sort is unchecked against measurements", "r²SCAN": -7.9, "RPBE": -7.88, "PBEsol": -7.74}, {"member": "Si(100)-(2×1), with one H on each dimer atom", "note": "1s of F in C5H3F6O2, bonded to C; counted from free Hhfac's F bonded to C (the mean of 6 such atoms, at 694.49 eV in r²SCAN, which lie from 694.41 to 694.63); its sort is unchecked against measurements", "r²SCAN": -1.7, "HSE06": -1.74, "PBEsol": -1.72}, {"member": "β-Si₃N₄(0001) with 6.0 NH₂ and 6.0 NH per nm²", "note": "1s of F in C5HF6O2 (which has no bond to the surface), bonded to C; counted from free Hhfac's F bonded to C (the mean of 6 such atoms, at 694.49 eV in r²SCAN, which lie from 694.41 to 694.63); its sort is unchecked against measurements", "r²SCAN": -2.47, "HSE06": -2.49, "PBEsol": -2.46}, {"member": "hydroxylated α-Al₂O₃(0001), with 15.3 bridging OH per nm²", "note": "1s of F in C5HF6O2 (which has no bond to the surface), bonded to C; counted from free Hhfac's F bonded to C (the mean of 6 such atoms, at 694.49 eV in r²SCAN, which lie from 694.41 to 694.63); its sort is unchecked against measurements", "r²SCAN": -1.97, "HSE06": -1.98, "PBEsol": -1.98}, {"member": "hydroxylated monoclinic HfO₂(-111), with 2.3 terminal OH and 2.3 bridging OH per nm²", "note": "1s of F in C5HF6O2, bonded to C; counted from free Hhfac's F bonded to C (the mean of 6 such atoms, at 694.49 eV in r²SCAN, which lie from 694.41 to 694.63); its sort is unchecked against measurements", "r²SCAN": -0.99, "HSE06": -0.95, "PBEsol": -1.03}, {"member": "amorphous SiO₂ with 4.1 Si–CH₃ per nm²", "note": "1s of F in C5H2F6O2, bonded to C; counted from free Hhfac's F bonded to C (the mean of 6 such atoms, at 694.49 eV in r²SCAN, which lie from 694.41 to 694.63); its sort is unchecked against measurements", "r²SCAN": -1.35, "HSE06": -1.36}, {"member": "α-cristobalite SiO₂(101) with 2.4 OSiMe₃ and 2.4 OH per nm²", "note": "1s of F in C5H2F6O2, bonded to C; counted from free Hhfac's F bonded to C (the mean of 6 such atoms, at 694.49 eV in r²SCAN, which lie from 694.41 to 694.63); its sort is unchecked against measurements", "r²SCAN": -1.47, "HSE06": -1.49, "PBEsol": -1.49}]}, {"quantity": "C 1s binding energy from the Fermi level, in eV", "methods_and_checks": ["Plane-wave PAW DFT in VASP 6.6.1, as the difference of total energies with and without a core hole, corrected on a surface for the hole's periodic images. Each functional takes the same structure, which r²SCAN+rVV10 in our DFT code relaxed, mostly from a learned potential's proposal. Each element's binding energies are tied to one measured line, so the functionals' agreement on their size shows little, and it's their changes between members that test them. The runs have a frozen core, and on our test molecules r²SCAN's 2p shifts of Al, Si, P and S were on average 6 to 7% larger than all-electron PySCF's, by up to 0.6 eV, and some metals' were off by as large a share or more. A small shift whose initial- and final-state parts nearly cancel can be off by a larger one. A member with unlike atoms of an element gives the sort that its note names. Unless the quantity names an element, that atom can be of another element from one member to the next, as the one that binds comes first. Outside metals each face has its own zero, its vacuum level, so a change of binding energy between faces includes that of their potentials, and spectra wouldn't show it as it stands. Members can differ in their site and coverage, and their own records have the known errors."], "members": [{"member": "Mo(110), with half a layer of O in threefold hollows (2×1)", "note": "1s of C in C5HF6O2, bonded to O and 2 C; its sort is unchecked against measurements", "r²SCAN": 284.72, "RPBE": 284.7, "PBEsol": 284.89}, {"member": "bare TiN(100)", "note": "1s of C in C5H2F5O2, bonded to 2 C and O; its sort is unchecked against measurements", "r²SCAN": 287.09, "RPBE": 286.87, "PBEsol": 286.97}], "agreement": {"margin": 0.1, "all methods": {"on_each_member's_sign": {"agree": 2, "disagree": 0}, "on_each_pair's_order": {"agree": 1, "disagree": 0}}, "RPBE against r²SCAN": {"on_each_member's_sign": {"agree": 2, "disagree": 0}, "on_each_pair's_order": {"agree": 1, "disagree": 0}, "mean_difference": -0.12, "mean_absolute_difference_as_percent_of_the_mean_size": 0.0, "mean_absolute_difference_in_changes_between_members_as_percent_of_their_mean_size": 8.4}, "PBEsol against r²SCAN": {"on_each_member's_sign": {"agree": 2, "disagree": 0}, "on_each_pair's_order": {"agree": 1, "disagree": 0}, "mean_difference": 0.025, "mean_absolute_difference_as_percent_of_the_mean_size": 0.1, "mean_absolute_difference_in_changes_between_members_as_percent_of_their_mean_size": 12.2}}}, {"quantity": "shift from free Hhfac's C bonded to O and 2 C, in eV", "methods_and_checks": ["Plane-wave PAW DFT in VASP 6.6.1, as the difference of total energies with and without a core hole, corrected on a surface for the hole's periodic images. Each functional takes the same structure, which r²SCAN+rVV10 in our DFT code relaxed, mostly from a learned potential's proposal. Each element's binding energies are tied to one measured line, so the functionals' agreement on their size shows little, and it's their changes between members that test them. The runs have a frozen core, and on our test molecules r²SCAN's 2p shifts of Al, Si, P and S were on average 6 to 7% larger than all-electron PySCF's, by up to 0.6 eV, and some metals' were off by as large a share or more. A small shift whose initial- and final-state parts nearly cancel can be off by a larger one. A member with unlike atoms of an element gives the sort that its note names. Unless the quantity names an element, that atom can be of another element from one member to the next, as the one that binds comes first. Outside metals each face has its own zero, its vacuum level, so a change of binding energy between faces includes that of their potentials, and spectra wouldn't show it as it stands. Members can differ in their site and coverage, and their own records have the known errors."], "members": [{"member": "Mo(110), with half a layer of O in threefold hollows (2×1)", "note": "1s of C in C5HF6O2, bonded to O and 2 C; counted from free Hhfac's C bonded to O and 2 C (the mean of 2 such atoms, at 294.40 eV in r²SCAN, which lie from 294.33 to 294.47); its sort is unchecked against measurements", "r²SCAN": -4.58, "RPBE": -4.45, "PBEsol": -4.27}, {"member": "bare TiN(100)", "note": "1s of C in C5H2F5O2, bonded to 2 C and O; counted from free Hhfac's C bonded to O and 2 C (the one at 294.33 eV in r²SCAN, 1.31, 1.36 and 1.52 Å from its heavy neighbours); its sort is unchecked against measurements. Of its like atoms that share a line, only the one with the hole gives the shift. They differ in the gas, so a step to another member can include a change of atom.", "r²SCAN": -4.53, "RPBE": -4.51, "PBEsol": -4.39}, {"member": "Si(100)-(2×1), with one H on each dimer atom", "r²SCAN": -2.47, "HSE06": -2.63, "PBEsol": -2.47}, {"member": "β-Si₃N₄(0001) with 6.0 NH₂ and 6.0 NH per nm²", "note": "1s of C in C5HF6O2 (which has no bond to the surface), bonded to O and 2 C; counted from free Hhfac's C bonded to O and 2 C (the mean of 2 such atoms, at 294.40 eV in r²SCAN, which lie from 294.33 to 294.47); its own record has a doubt; its sort is unchecked against measurements. Its energy was slow to settle, probably as electrons drifted into a level that the hole pulls down, so every functional's value may include some or all of that transfer. Its values, but for PBEsol's, are from a second start, which stops sooner, with less transfer of electrons, and where a transfer is real the first may be the better.", "r²SCAN": -3.39, "HSE06": -3.4, "PBEsol": -3.4}, {"member": "hydroxylated α-Al₂O₃(0001), with 15.3 bridging OH per nm²", "note": "1s of C in C5HF6O2 (which has no bond to the surface), bonded to O and 2 C; counted from free Hhfac's C bonded to O and 2 C (the mean of 2 such atoms, at 294.40 eV in r²SCAN, which lie from 294.33 to 294.47); its own record has a doubt; its sort is unchecked against measurements. Its energy was slow to settle, probably as electrons drifted into a level that the hole pulls down, so every functional's value may include some or all of that transfer. Its values, but for PBEsol's, are from a second start, which stops sooner, with less transfer of electrons, and where a transfer is real the first may be the better.", "PBEsol": -2.79}, {"member": "hydroxylated monoclinic HfO₂(-111), with 2.3 terminal OH and 2.3 bridging OH per nm²", "note": "1s of C in C5HF6O2, bonded to O and 2 C; counted from free Hhfac's C bonded to O and 2 C (the mean of 2 such atoms, at 294.40 eV in r²SCAN, which lie from 294.33 to 294.47); its own record has a doubt; its sort is unchecked against measurements. Its energy was slow to settle, probably as electrons drifted into a level that the hole pulls down, so every functional's value may include some or all of that transfer.", "r²SCAN": -1.58, "HSE06": -1.47, "PBEsol": -1.65}, {"member": "amorphous SiO₂ with 4.1 Si–CH₃ per nm²", "r²SCAN": -1.53, "HSE06": -1.65, "PBEsol": -1.49}, {"member": "α-cristobalite SiO₂(101) with 2.4 OSiMe₃ and 2.4 OH per nm²", "r²SCAN": -2.07, "HSE06": -2.2, "PBEsol": -2.03}]}, {"quantity": "shift from free Hhfac's C bonded to 3 F and C, in eV", "methods_and_checks": ["Plane-wave PAW DFT in VASP 6.6.1, as the difference of total energies with and without a core hole, corrected on a surface for the hole's periodic images. Each functional takes the same structure, which r²SCAN+rVV10 in our DFT code relaxed, mostly from a learned potential's proposal. Each element's binding energies are tied to one measured line, so the functionals' agreement on their size shows little, and it's their changes between members that test them. The runs have a frozen core, and on our test molecules r²SCAN's 2p shifts of Al, Si, P and S were on average 6 to 7% larger than all-electron PySCF's, by up to 0.6 eV, and some metals' were off by as large a share or more. A small shift whose initial- and final-state parts nearly cancel can be off by a larger one. A member with unlike atoms of an element gives the sort that its note names. Unless the quantity names an element, that atom can be of another element from one member to the next, as the one that binds comes first. Outside metals each face has its own zero, its vacuum level, so a change of binding energy between faces includes that of their potentials, and spectra wouldn't show it as it stands. Members can differ in their site and coverage, and their own records have the known errors."], "members": [{"member": "Mo(110), with half a layer of O in threefold hollows (2×1)", "note": "1s of C in C5HF6O2, bonded to 3 F and C; counted from free Hhfac's C bonded to 3 F and C (the mean of 2 such atoms, at 298.93 eV in r²SCAN, which lie from 298.76 to 299.11); its sort is unchecked against measurements", "r²SCAN": -2.64, "RPBE": -2.64, "PBEsol": -2.54}, {"member": "bare TiN(100)", "r²SCAN": -3.8, "RPBE": -3.83, "PBEsol": -3.74}, {"member": "Si(100)-(2×1), with one H on each dimer atom", "note": "1s of C in C5H3F6O2, bonded to 3 F and C; counted from free Hhfac's C bonded to 3 F and C (the one at 299.11 eV in r²SCAN, 1.34, 1.34, 1.34 and 1.52 Å from its heavy neighbours); its sort is unchecked against measurements. Of its like atoms that share a line, only the one with the hole gives the shift. They differ in the gas, so a step to another member can include a change of atom.", "r²SCAN": -2.1, "HSE06": -2.11, "PBEsol": -2.11}, {"member": "β-Si₃N₄(0001) with 6.0 NH₂ and 6.0 NH per nm²", "note": "1s of C in C5HF6O2 (which has no bond to the surface), bonded to 3 F and C; counted from free Hhfac's C bonded to 3 F and C (the mean of 2 such atoms, at 298.93 eV in r²SCAN, which lie from 298.76 to 299.11); its sort is unchecked against measurements", "r²SCAN": -2.97, "HSE06": -2.97, "PBEsol": -2.95}, {"member": "hydroxylated α-Al₂O₃(0001), with 15.3 bridging OH per nm²", "note": "1s of C in C5HF6O2 (which has no bond to the surface), bonded to 3 F and C; counted from free Hhfac's C bonded to 3 F and C (the mean of 2 such atoms, at 298.93 eV in r²SCAN, which lie from 298.76 to 299.11); its sort is unchecked against measurements", "r²SCAN": -2.43, "HSE06": -2.42, "PBEsol": -2.42}, {"member": "hydroxylated monoclinic HfO₂(-111), with 2.3 terminal OH and 2.3 bridging OH per nm²", "note": "1s of C in C5HF6O2, bonded to 3 F and C; counted from free Hhfac's C bonded to 3 F and C (the mean of 2 such atoms, at 298.93 eV in r²SCAN, which lie from 298.76 to 299.11); its sort is unchecked against measurements", "HSE06": -1.35, "PBEsol": -1.42}, {"member": "amorphous SiO₂ with 4.1 Si–CH₃ per nm²", "note": "1s of C in C5H2F6O2, bonded to 3 F and C; counted from free Hhfac's C bonded to 3 F and C (the one at 299.11 eV in r²SCAN, 1.34, 1.34, 1.34 and 1.52 Å from its heavy neighbours); its sort is unchecked against measurements. Of its like atoms that share a line, only the one with the hole gives the shift. They differ in the gas, so a step to another member can include a change of atom.", "r²SCAN": -1.71, "HSE06": -1.71, "PBEsol": -1.76}, {"member": "α-cristobalite SiO₂(101) with 2.4 OSiMe₃ and 2.4 OH per nm²", "note": "1s of C in C5H2F6O2, bonded to 3 F and C; counted from free Hhfac's C bonded to 3 F and C (the one at 299.11 eV in r²SCAN, 1.34, 1.34, 1.34 and 1.52 Å from its heavy neighbours); its sort is unchecked against measurements. Of its like atoms that share a line, only the one with the hole gives the shift. They differ in the gas, so a step to another member can include a change of atom.", "r²SCAN": -1.87, "HSE06": -1.87, "PBEsol": -1.89}]}, {"quantity": "shift from free Hhfac's C bonded to H and 2 C, in eV", "methods_and_checks": ["Plane-wave PAW DFT in VASP 6.6.1, as the difference of total energies with and without a core hole, corrected on a surface for the hole's periodic images. Each functional takes the same structure, which r²SCAN+rVV10 in our DFT code relaxed, mostly from a learned potential's proposal. Each element's binding energies are tied to one measured line, so the functionals' agreement on their size shows little, and it's their changes between members that test them. The runs have a frozen core, and on our test molecules r²SCAN's 2p shifts of Al, Si, P and S were on average 6 to 7% larger than all-electron PySCF's, by up to 0.6 eV, and some metals' were off by as large a share or more. A small shift whose initial- and final-state parts nearly cancel can be off by a larger one. A member with unlike atoms of an element gives the sort that its note names. Unless the quantity names an element, that atom can be of another element from one member to the next, as the one that binds comes first. Outside metals each face has its own zero, its vacuum level, so a change of binding energy between faces includes that of their potentials, and spectra wouldn't show it as it stands. Members can differ in their site and coverage, and their own records have the known errors."], "members": [{"member": "Mo(110), with half a layer of O in threefold hollows (2×1)", "note": "1s of C in C5HF6O2, bonded to H and 2 C; counted from free Hhfac's C bonded to H and 2 C; its sort is unchecked against measurements", "r²SCAN": -2.52, "RPBE": -2.54, "PBEsol": -2.41}, {"member": "Si(100)-(2×1), with one H on each dimer atom", "note": "1s of C in C5H3F6O2, bonded to H and 2 C; counted from free Hhfac's C bonded to H and 2 C; its sort is unchecked against measurements", "r²SCAN": -2.32, "HSE06": -2.3, "PBEsol": -2.34}, {"member": "β-Si₃N₄(0001) with 6.0 NH₂ and 6.0 NH per nm²", "note": "1s of C in C5HF6O2 (which has no bond to the surface), bonded to H and 2 C; counted from free Hhfac's C bonded to H and 2 C; its sort is unchecked against measurements", "r²SCAN": -3.56, "HSE06": -3.63, "PBEsol": -3.52}, {"member": "hydroxylated α-Al₂O₃(0001), with 15.3 bridging OH per nm²", "note": "1s of C in C5HF6O2 (which has no bond to the surface), bonded to H and 2 C; counted from free Hhfac's C bonded to H and 2 C; its sort is unchecked against measurements", "r²SCAN": -2.83, "HSE06": -2.9, "PBEsol": -2.81}, {"member": "hydroxylated monoclinic HfO₂(-111), with 2.3 terminal OH and 2.3 bridging OH per nm²", "note": "1s of C in C5HF6O2, bonded to H and 2 C; counted from free Hhfac's C bonded to H and 2 C; its sort is unchecked against measurements", "r²SCAN": -1.67, "HSE06": -1.68, "PBEsol": -1.71}, {"member": "amorphous SiO₂ with 4.1 Si–CH₃ per nm²", "note": "1s of C in C5H2F6O2, bonded to H and 2 C; counted from free Hhfac's C bonded to H and 2 C; its sort is unchecked against measurements", "r²SCAN": -1.9, "PBEsol": -1.93}, {"member": "α-cristobalite SiO₂(101) with 2.4 OSiMe₃ and 2.4 OH per nm²", "note": "1s of C in C5H2F6O2, bonded to H and 2 C; counted from free Hhfac's C bonded to H and 2 C; its sort is unchecked against measurements", "r²SCAN": -2.23, "HSE06": -2.19, "PBEsol": -2.25}]}, {"quantity": "shift from the substrate's own line, of a surface atom that the species has changed, in eV", "methods_and_checks": ["Plane-wave PAW DFT in VASP 6.6.1, as the difference of total energies with and without a core hole, corrected on a surface for the hole's periodic images. Each functional takes the same structure, which r²SCAN+rVV10 in our DFT code relaxed, mostly from a learned potential's proposal. Each element's binding energies are tied to one measured line, so the functionals' agreement on their size shows little, and it's their changes between members that test them. The runs have a frozen core, and on our test molecules r²SCAN's 2p shifts of Al, Si, P and S were on average 6 to 7% larger than all-electron PySCF's, by up to 0.6 eV, and some metals' were off by as large a share or more. A small shift whose initial- and final-state parts nearly cancel can be off by a larger one. A member with unlike atoms of an element gives the sort that its note names. Unless the quantity names an element, that atom can be of another element from one member to the next, as the one that binds comes first. Outside metals each face has its own zero, its vacuum level, so a change of binding energy between faces includes that of their potentials, and spectra wouldn't show it as it stands. Members can differ in their site and coverage, and their own records have the known errors."], "members": [{"member": "Mo(110), with half a layer of O in threefold hollows (2×1)", "note": "3d5/2 of surface Mo bonded to O and 10 Mo, and to 2 O of the species; its sort is unchecked against measurements", "r²SCAN": 0.39, "RPBE": 0.35, "PBEsol": 0.37}, {"member": "bare TiN(100)", "note": "2p3/2 of surface Ti bonded to 5 N, and to F of the species; the mean of 1 at 0.14 and 1 at 0.89 in r²SCAN; its sort is unchecked against measurements", "r²SCAN": 0.52, "RPBE": 0.45, "PBEsol": 0.44}, {"member": "Si(100)-(2×1), with one H on each dimer atom", "note": "2p3/2 of surface Si bonded to 3 Si, and to O of the species; its sort is unchecked against measurements", "r²SCAN": 1.05, "HSE06": 1.07, "PBEsol": 0.94}, {"member": "β-Si₃N₄(0001) with 6.0 NH₂ and 6.0 NH per nm²", "note": "1s of surface N bonded to 3 H and Si; its sort is unchecked against measurements", "r²SCAN": 3.72, "HSE06": 3.75, "PBEsol": 3.46}, {"member": "hydroxylated α-Al₂O₃(0001), with 15.3 bridging OH per nm²", "note": "1s of surface O bonded to 2 H and 2 Al; its sort is unchecked against measurements", "r²SCAN": 3.43, "HSE06": 3.46, "PBEsol": 3.21}, {"member": "hydroxylated monoclinic HfO₂(-111), with 2.3 terminal OH and 2.3 bridging OH per nm²", "note": "4f7/2 of surface Hf bonded to 6 O, and to O of the species; its sort is unchecked against measurements", "r²SCAN": 0.15, "HSE06": 0.16, "PBEsol": 0.14}, {"member": "amorphous SiO₂ with 4.1 Si–CH₃ per nm²", "note": "2p3/2 of surface Si bonded to 2 O and C, and to O of the species; its sort is unchecked against measurements", "r²SCAN": -0.59, "HSE06": -0.57, "PBEsol": -0.54}, {"member": "α-cristobalite SiO₂(101) with 2.4 OSiMe₃ and 2.4 OH per nm²", "note": "2p3/2 of surface Si bonded to O and 2 C, and to O of the species; its sort is unchecked against measurements", "r²SCAN": -1.24, "HSE06": -1.23, "PBEsol": -1.11}], "agreement": {"margin": 0.1, "all methods": {"on_each_member's_sign": {"agree": 8, "disagree": 0}, "on_each_pair's_order": {"agree": 27, "disagree": 0, "too_close_to_tell": 1}}, "PBEsol against r²SCAN": {"on_each_member's_sign": {"agree": 8, "disagree": 0}, "on_each_pair's_order": {"agree": 27, "disagree": 0, "too_close_to_tell": 1}, "mean_difference": -0.065, "mean_absolute_difference_as_percent_of_the_mean_size": 7.9, "mean_absolute_difference_in_changes_between_members_as_percent_of_their_mean_size": 7.7}, "HSE06 against r²SCAN": {"on_each_member's_sign": {"agree": 6, "disagree": 0}, "on_each_pair's_order": {"agree": 15, "disagree": 0}, "mean_difference": 0.02, "mean_absolute_difference_as_percent_of_the_mean_size": 1.2, "mean_absolute_difference_in_changes_between_members_as_percent_of_their_mean_size": 0.4}, "RPBE against r²SCAN": {"on_each_member's_sign": {"agree": 2, "disagree": 0}, "on_each_pair's_order": {"agree": 0, "disagree": 0, "too_close_to_tell": 1}, "mean_difference": -0.055, "mean_absolute_difference_as_percent_of_the_mean_size": 12.1, "mean_absolute_difference_in_changes_between_members_as_percent_of_their_mean_size": 23.1}}}, {"quantity": "shift from free Hhfac's O bonded to H and C, in eV", "methods_and_checks": ["Plane-wave PAW DFT in VASP 6.6.1, as the difference of total energies with and without a core hole, corrected on a surface for the hole's periodic images. Each functional takes the same structure, which r²SCAN+rVV10 in our DFT code relaxed, mostly from a learned potential's proposal. Each element's binding energies are tied to one measured line, so the functionals' agreement on their size shows little, and it's their changes between members that test them. The runs have a frozen core, and on our test molecules r²SCAN's 2p shifts of Al, Si, P and S were on average 6 to 7% larger than all-electron PySCF's, by up to 0.6 eV, and some metals' were off by as large a share or more. A small shift whose initial- and final-state parts nearly cancel can be off by a larger one. A member with unlike atoms of an element gives the sort that its note names. Unless the quantity names an element, that atom can be of another element from one member to the next, as the one that binds comes first. Outside metals each face has its own zero, its vacuum level, so a change of binding energy between faces includes that of their potentials, and spectra wouldn't show it as it stands. Members can differ in their site and coverage, and their own records have the known errors."], "members": [{"member": "bare TiN(100)", "note": "1s of O in C5H2F5O2, bonded to H and C, and to Ti of the surface; counted from free Hhfac's O bonded to H and C; its sort is unchecked against measurements", "r²SCAN": -3.6, "RPBE": -3.64, "PBEsol": -3.52}, {"member": "Si(100)-(2×1), with one H on each dimer atom", "note": "1s of O in C5H3F6O2, bonded to H and C; counted from free Hhfac's O bonded to H and C; its sort is unchecked against measurements", "r²SCAN": -2.31, "HSE06": -2.33, "PBEsol": -2.34}, {"member": "amorphous SiO₂ with 4.1 Si–CH₃ per nm²", "note": "1s of O in C5H2F6O2, bonded to H and C; counted from free Hhfac's O bonded to H and C; its sort is unchecked against measurements", "PBEsol": -1.9}, {"member": "α-cristobalite SiO₂(101) with 2.4 OSiMe₃ and 2.4 OH per nm²", "note": "1s of O in C5H2F6O2, bonded to H and C; counted from free Hhfac's O bonded to H and C; its sort is unchecked against measurements", "r²SCAN": -2.14, "HSE06": -2.15, "PBEsol": -2.18}]}, {"quantity": "O 1s binding energy from the clean face's vacuum level, in eV", "methods_and_checks": ["Plane-wave PAW DFT in VASP 6.6.1, as the difference of total energies with and without a core hole, corrected on a surface for the hole's periodic images. Each functional takes the same structure, which r²SCAN+rVV10 in our DFT code relaxed, mostly from a learned potential's proposal. Each element's binding energies are tied to one measured line, so the functionals' agreement on their size shows little, and it's their changes between members that test them. The runs have a frozen core, and on our test molecules r²SCAN's 2p shifts of Al, Si, P and S were on average 6 to 7% larger than all-electron PySCF's, by up to 0.6 eV, and some metals' were off by as large a share or more. A small shift whose initial- and final-state parts nearly cancel can be off by a larger one. A member with unlike atoms of an element gives the sort that its note names. Unless the quantity names an element, that atom can be of another element from one member to the next, as the one that binds comes first. Outside metals each face has its own zero, its vacuum level, so a change of binding energy between faces includes that of their potentials, and spectra wouldn't show it as it stands. Members can differ in their site and coverage, and their own records have the known errors."], "members": [{"member": "Si(100)-(2×1), with one H on each dimer atom", "note": "1s of O in C5H3F6O2, bonded to C, and to Si of the surface; its sort is unchecked against measurements", "r²SCAN": 537.05, "HSE06": 537.02, "PBEsol": 537.08}, {"member": "β-Si₃N₄(0001) with 6.0 NH₂ and 6.0 NH per nm²", "note": "1s of O in C5HF6O2 (which has no bond to the surface), bonded to C; its sort is unchecked against measurements", "r²SCAN": 535.14, "HSE06": 535.04, "PBEsol": 535.18}, {"member": "hydroxylated α-Al₂O₃(0001), with 15.3 bridging OH per nm²", "note": "1s of O in C5HF6O2 (which has no bond to the surface), bonded to C; its sort is unchecked against measurements", "r²SCAN": 535.84, "HSE06": 535.74, "PBEsol": 535.88}, {"member": "hydroxylated monoclinic HfO₂(-111), with 2.3 terminal OH and 2.3 bridging OH per nm²", "note": "1s of O in C5HF6O2, bonded to C, and to Hf of the surface; its sort is unchecked against measurements", "r²SCAN": 537.23, "HSE06": 537.18, "PBEsol": 537.22}, {"member": "amorphous SiO₂ with 4.1 Si–CH₃ per nm²", "note": "1s of O in C5H2F6O2, bonded to C, and to Si of the surface; its sort is unchecked against measurements", "r²SCAN": 537.77, "HSE06": 537.76, "PBEsol": 537.78}, {"member": "α-cristobalite SiO₂(101) with 2.4 OSiMe₃ and 2.4 OH per nm²", "note": "1s of O in C5H2F6O2, bonded to C, and to Si of the surface; its sort is unchecked against measurements", "r²SCAN": 537.37, "HSE06": 537.34, "PBEsol": 537.39}], "agreement": {"margin": 0.1, "all methods": {"on_each_member's_sign": {"agree": 6, "disagree": 0}, "on_each_pair's_order": {"agree": 15, "disagree": 0}}, "HSE06 against r²SCAN": {"on_each_member's_sign": {"agree": 6, "disagree": 0}, "on_each_pair's_order": {"agree": 15, "disagree": 0}, "mean_difference": -0.0533, "mean_absolute_difference_as_percent_of_the_mean_size": 0.0, "mean_absolute_difference_in_changes_between_members_as_percent_of_their_mean_size": 3.8}, "PBEsol against r²SCAN": {"on_each_member's_sign": {"agree": 6, "disagree": 0}, "on_each_pair's_order": {"agree": 15, "disagree": 0}, "mean_difference": 0.0217, "mean_absolute_difference_as_percent_of_the_mean_size": 0.0, "mean_absolute_difference_in_changes_between_members_as_percent_of_their_mean_size": 2.0}}}, {"quantity": "F 1s binding energy from the clean face's vacuum level, in eV", "methods_and_checks": ["Plane-wave PAW DFT in VASP 6.6.1, as the difference of total energies with and without a core hole, corrected on a surface for the hole's periodic images. Each functional takes the same structure, which r²SCAN+rVV10 in our DFT code relaxed, mostly from a learned potential's proposal. Each element's binding energies are tied to one measured line, so the functionals' agreement on their size shows little, and it's their changes between members that test them. The runs have a frozen core, and on our test molecules r²SCAN's 2p shifts of Al, Si, P and S were on average 6 to 7% larger than all-electron PySCF's, by up to 0.6 eV, and some metals' were off by as large a share or more. A small shift whose initial- and final-state parts nearly cancel can be off by a larger one. A member with unlike atoms of an element gives the sort that its note names. Unless the quantity names an element, that atom can be of another element from one member to the next, as the one that binds comes first. Outside metals each face has its own zero, its vacuum level, so a change of binding energy between faces includes that of their potentials, and spectra wouldn't show it as it stands. Members can differ in their site and coverage, and their own records have the known errors."], "members": [{"member": "Si(100)-(2×1), with one H on each dimer atom", "note": "1s of F in C5H3F6O2, bonded to C; its sort is unchecked against measurements", "r²SCAN": 692.78, "HSE06": 692.79, "PBEsol": 692.73}, {"member": "β-Si₃N₄(0001) with 6.0 NH₂ and 6.0 NH per nm²", "note": "1s of F in C5HF6O2 (which has no bond to the surface), bonded to C; its sort is unchecked against measurements", "r²SCAN": 692.02, "HSE06": 692.04, "PBEsol": 691.99}, {"member": "hydroxylated α-Al₂O₃(0001), with 15.3 bridging OH per nm²", "note": "1s of F in C5HF6O2 (which has no bond to the surface), bonded to C; its sort is unchecked against measurements", "r²SCAN": 692.51, "HSE06": 692.56, "PBEsol": 692.47}, {"member": "hydroxylated monoclinic HfO₂(-111), with 2.3 terminal OH and 2.3 bridging OH per nm²", "note": "1s of F in C5HF6O2, bonded to C; its sort is unchecked against measurements", "r²SCAN": 693.5, "HSE06": 693.58, "PBEsol": 693.42}, {"member": "amorphous SiO₂ with 4.1 Si–CH₃ per nm²", "note": "1s of F in C5H2F6O2, bonded to C; its sort is unchecked against measurements", "r²SCAN": 693.14, "HSE06": 693.17, "PBEsol": 693.06}, {"member": "α-cristobalite SiO₂(101) with 2.4 OSiMe₃ and 2.4 OH per nm²", "note": "1s of F in C5H2F6O2, bonded to C; its sort is unchecked against measurements", "r²SCAN": 693.02, "HSE06": 693.04, "PBEsol": 692.96}], "agreement": {"margin": 0.1, "all methods": {"on_each_member's_sign": {"agree": 6, "disagree": 0}, "on_each_pair's_order": {"agree": 14, "disagree": 0, "too_close_to_tell": 1}}, "HSE06 against r²SCAN": {"on_each_member's_sign": {"agree": 6, "disagree": 0}, "on_each_pair's_order": {"agree": 15, "disagree": 0}, "mean_difference": 0.035, "mean_absolute_difference_as_percent_of_the_mean_size": 0.0, "mean_absolute_difference_in_changes_between_members_as_percent_of_their_mean_size": 4.7}, "PBEsol against r²SCAN": {"on_each_member's_sign": {"agree": 6, "disagree": 0}, "on_each_pair's_order": {"agree": 14, "disagree": 0, "too_close_to_tell": 1}, "mean_difference": -0.0567, "mean_absolute_difference_as_percent_of_the_mean_size": 0.0, "mean_absolute_difference_in_changes_between_members_as_percent_of_their_mean_size": 4.0}}}, {"quantity": "C 1s binding energy from the clean face's vacuum level, in eV", "methods_and_checks": ["Plane-wave PAW DFT in VASP 6.6.1, as the difference of total energies with and without a core hole, corrected on a surface for the hole's periodic images. Each functional takes the same structure, which r²SCAN+rVV10 in our DFT code relaxed, mostly from a learned potential's proposal. Each element's binding energies are tied to one measured line, so the functionals' agreement on their size shows little, and it's their changes between members that test them. The runs have a frozen core, and on our test molecules r²SCAN's 2p shifts of Al, Si, P and S were on average 6 to 7% larger than all-electron PySCF's, by up to 0.6 eV, and some metals' were off by as large a share or more. A small shift whose initial- and final-state parts nearly cancel can be off by a larger one. A member with unlike atoms of an element gives the sort that its note names. Unless the quantity names an element, that atom can be of another element from one member to the next, as the one that binds comes first. Outside metals each face has its own zero, its vacuum level, so a change of binding energy between faces includes that of their potentials, and spectra wouldn't show it as it stands. Members can differ in their site and coverage, and their own records have the known errors."], "members": [{"member": "Si(100)-(2×1), with one H on each dimer atom", "note": "1s of C in C5H3F6O2, bonded to H, O and 2 C; its sort is unchecked against measurements", "r²SCAN": 291.99, "HSE06": 292.1, "PBEsol": 291.89}, {"member": "β-Si₃N₄(0001) with 6.0 NH₂ and 6.0 NH per nm²", "note": "1s of C in C5HF6O2 (which has no bond to the surface), bonded to O and 2 C; its own record has a doubt; its sort is unchecked against measurements. Its energy was slow to settle, probably as electrons drifted into a level that the hole pulls down, so every functional's value may include some or all of that transfer. Its values, but for PBEsol's, are from a second start, which stops sooner, with less transfer of electrons, and where a transfer is real the first may be the better.", "r²SCAN": 291.01, "HSE06": 291.21, "PBEsol": 290.91}, {"member": "hydroxylated α-Al₂O₃(0001), with 15.3 bridging OH per nm²", "note": "1s of C in C5HF6O2 (which has no bond to the surface), bonded to O and 2 C; its own record has a doubt; its sort is unchecked against measurements. Its energy was slow to settle, probably as electrons drifted into a level that the hole pulls down, so every functional's value may include some or all of that transfer. Its values, but for PBEsol's, are from a second start, which stops sooner, with less transfer of electrons, and where a transfer is real the first may be the better.", "HSE06": 291.86, "PBEsol": 291.52}, {"member": "hydroxylated monoclinic HfO₂(-111), with 2.3 terminal OH and 2.3 bridging OH per nm²", "note": "1s of C in C5HF6O2, bonded to O and 2 C; its own record has a doubt; its sort is unchecked against measurements. Its energy was slow to settle, probably as electrons drifted into a level that the hole pulls down, so every functional's value may include some or all of that transfer.", "r²SCAN": 292.82, "HSE06": 293.13, "PBEsol": 292.67}, {"member": "amorphous SiO₂ with 4.1 Si–CH₃ per nm²", "note": "1s of C in C5H2F6O2, bonded to O and 2 C, and to C of the surface; its sort is unchecked against measurements", "r²SCAN": 292.93, "HSE06": 293.08, "PBEsol": 292.87}, {"member": "α-cristobalite SiO₂(101) with 2.4 OSiMe₃ and 2.4 OH per nm²", "note": "1s of C in C5H2F6O2, bonded to O and 2 C, and to C of the surface; its sort is unchecked against measurements", "r²SCAN": 292.4, "HSE06": 292.53, "PBEsol": 292.33}]}]}